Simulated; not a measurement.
{"formula": "BaSr2IrO5", "space_group": "Immm", "property": "relaxed structure and formation energy", "method": {"name": "r²SCAN", "program": "Our DFT code, and our DFT code for spin–orbit coupling, in r²SCAN's locally collinear form", "known_error": "On oxides and halides in our tests, it missed measured formation enthalpies by 0.07 eV per atom and volumes by 1% on average. Its competing phases and elements may have used any of our builds. Put on one zero, their energies agreed within 0.13 meV per atom in nine of ten, but about one magnetic run in fifty ended in another state."}, "notes": ["A learned potential took the relaxation's first steps, and DFT finished it. No distortion of lower symmetry was looked for, except any that an order of spins or orbitals brings, so the crystal may be unstable against one.", "The values with spin–orbit coupling rest on a further run, with no atom moved and the spins started along c. All the others leave it out. In our tests on six compounds, our DFT code and VASP differed by 0.01 eV per atom on average in the coupling's effect on the formation energy.", "The hull is built from a list of measured and predicted phases of these elements, in the same method. Most of those were relaxed by a learned potential and then loosely by DFT, which in a few left the potential's cell as it was.", "In our tests the cohesive energies of 22 transition metals missed by 0.4 eV per atom on average, and a compound carries its elements' errors in proportion.", "A label such as O1 counts that element's sites, in the structure's order.", "The formation energy is relative to bcc Ba, fcc Sr (ferromagnetic in r²SCAN, unlike the real metal; the moments lower that metal by about 8 meV per Sr atom), fcc Ir and O₂ molecules.", "Our list of phases has no other structure of this formula, so none was compared.", "Its gap is called direct or indirect in the zone of the magnetic cell, which is 4 times as large as the crystal's primitive cell and folds its bands.", "Its two gaps alone don't show whether spin–orbit coupling has inverted the bands.", "The magnetic orders were compared without spin–orbit coupling, which is strong on Ir, and can change which is lowest.", "r²SCAN can choose the wrong magnetic order, or give one to a crystal that really has none."], "caution": "Some of these results are doubtful; see the notes after them.", "values": {"formation_energy_eV_per_atom": -2.373, "energy_above_hull_meV_per_atom": 6, "cohesive_energy_eV_per_atom": 5.37, "band_gap_eV": 0.3, "gap_is_direct": true, "least_direct_gap_eV": 0.3, "density_g_per_cm3": 7.1, "volume_Å3_per_atom": 15.2, "magnetic_order": "antiferromagnetic", "kind_of_order_is_decided_in_this_method": true, "net_moment_μB_per_formula_unit": 0.0, "formation_energy_with_spin_orbit_eV_per_atom": -2.387, "band_gap_with_spin_orbit_eV": 0.23, "dimensions_of_bonding": 3, "is_polar": false, "nearest_neighbours_Å": {"Ir–O": 1.92, "Sr–O": 2.46, "Ba–O": 2.92}, "neighbours": {"Ba": "10 O (8 at 2.92 and 2 at 3.00 Å)", "Sr": "7 O (2 at 2.46, 1 at 2.54 and 4 at 2.60 Å)", "Ir": "6 O (2 at 1.92 and 4 at 2.07 Å) [IrO₆ octahedron, angles 86 to 94°]", "O1": "2 Ir at 1.92 Å (180° apart), 2 Sr at 2.54 Å and 2 Ba at 3.00 Å", "O2": "1 Ir at 2.07 Å, 3 Sr (1 at 2.46 and 2 at 2.60 Å) and 2 Ba at 2.92 Å"}, "shortest_distances_of_other_pairs_Å": {"Sr–Ir": 3.19, "Ba–Ir": 3.56, "Sr–Sr": 3.66, "Ba–Ba": 3.84, "Ir–Ir": 3.84, "Ba–Sr": 3.9}, "lowest_mixture_of_other_formulas": [{"formula": "Ba2SrIrO6", "space_group": "C2/m", "share_of_atoms": 0.556, "formation_energy_eV_per_atom": -2.312, "structure_is_from": "our own calculations"}, {"formula": "Sr4IrO6", "space_group": "R-3c", "share_of_atoms": 0.306, "formation_energy_eV_per_atom": -2.502, "structure_is_from": "the Materials Project"}, {"formula": "SrO", "space_group": "Fm-3m", "share_of_atoms": 0.111, "formation_energy_eV_per_atom": -2.976, "structure_is_from": "the Materials Project"}, {"formula": "Ir", "share_of_atoms": 0.028}], "energy_above_that_mixture_meV_per_atom": 6}, "structure": {"cell": {"a": 3.839, "b": 6.001, "c": 11.876}, "sites": [["Ba", "2a", 0, 0, 0], ["Sr", "4j", 0.5, 0, 0.2857], ["Ir", "2c", 0.5, 0.5, 0], ["O", "2d", 0.5, 0, 0.5], ["O", "8l", 0, 0.2355, 0.3722]], "relaxed_in": "r²SCAN", "before_relaxation": {"source": "a calculated one, made by putting other elements into a structure from the Materials Project or the Crystallography Open Database and relaxing it with the learned potential PET-OMat", "space_group": "Immm", "cell": {"a": 3.898, "b": 6.049, "c": 11.955}, "sites": [["Ba", "2a", 0, 0, 0], ["Sr", "4j", 0.5, 0, 0.2861], ["Ir", "2c", 0.5, 0.5, 0], ["O", "2d", 0.5, 0, 0.5], ["O", "8l", 0, 0.2353, 0.3721]]}}, "notes_on_the_results": {"notes": ["Through its 10 O, Ba shares faces with 2 Ba, 4 Sr and 4 Ir, edges with 4 Sr, and corners with 2 Ba and 8 Sr. Through its 7 O, Sr shares faces with 2 Ba and 2 Ir, edges with 2 Ba and 6 Sr, and corners with 4 Ba, 1 Sr and 2 Ir. Through its 6 O, Ir shares faces with 4 Ba and 4 Sr, and corners with 4 Sr and 2 Ir (Ir–O–Ir 180°).", "The relaxed crystal is itself among the listed phases, one from Alexandria.", "In its magnetic order, a distortion shifts atoms by up to 0.01 Å, which is averaged out in the structure that is given.", "Without a U, the gap in r²SCAN of a compound with moments on an open d shell can be several times too narrow.", "The two runs' gaps are 0.23 eV with the coupling and 0.31 eV without it. The gap with the coupling is given as it stands, so its difference from the ground state's own gap includes the change of PAW data. The run with the coupling was started afresh, and also from larger moments. The starts ended within 0.1 meV per atom of each other, and the first is given.", "With spin–orbit coupling, Ir's spin density can point many ways within each atom, and r²SCAN has no unique form for that. The run with it takes the locally collinear form, which follows the spin's direction at each point. The gap and Ir's spin can depend strongly on that choice, and on the code. The projected form, which is our DFT code's default and takes only the spin along one axis, tends to give narrower gaps, and the multicollinear form wider ones. None is known to be the most accurate. We haven't tested this form's energies or densities of states against another code."]}, "run_times": {"relaxation_and_ground_state": ["Our DFT code, r²SCAN single point, 5 runs: from 8 s (9 atoms, 128 k-points, light settings) to 18 s (18 atoms, 64 k-points, spin-polarised, light settings) on 4 vCPUs (AMD EPYC), summing to 69 s.", "Our DFT code, r²SCAN single point, 8 runs (spin-polarised): from 6 s (18 atoms, 64 k-points, light settings) to 66 s (36 atoms, 80 k-points) on 16 vCPUs (AMD EPYC), summing to 3.2 min.", "Our DFT code, r²SCAN relaxation, 5 runs (spin-polarised): from 15 s (9 atoms, 320 k-points, 5 steps) to 45 s (36 atoms, 45 k-points, 5 steps) on 16 vCPUs (AMD EPYC), summing to 2.4 min.", "Our DFT code, r²SCAN single point with band energies, 6 runs (36 atoms, 80 k-points, spin-polarised): from 32 s (bands at 15 k-points) to 2.7 min (bands at 155 k-points) on 16 vCPUs (AMD EPYC), summing to 7.5 min.", "Our DFT code, r²SCAN single point with band energies (36 atoms, 24 k-points, bands at 16 k-points, spin-polarised): 65 s on 16 vCPUs (Intel Xeon).", "Our DFT code, r²SCAN+SOC single point with band energies, 2 runs (36 atoms, 24 k-points, bands at 16 k-points, with a search for the band edges over many further k-points): 3.2 to 4.1 min each on 16 vCPUs (Intel Xeon).", "Together these used 5.8 vCPU-hours."]}}